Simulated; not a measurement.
{"formula": "HgZn2Se3", "space_group": "Cc", "property": "point defect", "of": {"defect": "Li on Hg's site"}, "method": {"name": "r²SCAN+rVV10 supercell at one k-point, searched from several starting structures in PBEsol, corrected for its size, and set against HSE06's band edges", "program": "VASP 6.6.1, with our DFT code for the band edges and the permittivity, and pydefect 0.10.1 for the correction", "known_error": "Twenty-four acceptors' levels were 0.26 eV from measured ones on average, and mostly too deep; formation energies were 0.5 eV off for Schottky and Frenkel pairs, nearly all in halides, and a like calculation of neutral oxygen vacancies was 0.8 eV off."}, "notes": ["Charges from +1 to −1 were calculated, in a supercell of 48 atoms whose images lie 10.8 Å apart. There, at one mean-value k-point, away from Γ, VASP relaxed ten defect structures with PBEsol, and then, with r²SCAN+rVV10, the best at each charge that the defect held. A relaxation stops, often at its first step in the second functional, once it is predicted to gain under 4 meV more in the first or 8 meV in the second, and that gain is counted. One that runs out of steps may have up to 50 meV left. The size correction (after Kumagai and Oba) uses a static permittivity of 12.6 to 13.4 by axis.", "Only the nearest neighbours are listed, so longer bonds may be left out.", "The remaining notes are on the crystal's structure and ground state.", "Without spin–orbit coupling, a narrow gap in r²SCAN+rVV10 of a compound of Sb, Te, Hg or Tl can be too wide as well as too narrow.", "With spin–orbit coupling a gap in r²SCAN+rVV10 is usually too narrow, so it needn't be nearer the real one than the gap without."], "structure": {"cell": {"a": 7.094, "b": 12.335, "c": 7.073, "beta": 109.09}, "sites": [["Hg", "4a", 0, 0.0873, 0], ["Zn", "4a", 0.0025, 0.417, 0.0037], ["Zn", "4a", 0.0034, 0.2545, 0.5056], ["Se", "4a", 0.1055, 0.4184, 0.3698], ["Se", "4a", 0.1379, 0.2629, 0.8726], ["Se", "4a", 0.1405, 0.0947, 0.3961]], "relaxed_in": "r²SCAN+rVV10", "starting_structure": "a calculated one from the Alexandria database"}, "values": {"host_band_gap_eV": 1.44, "stable_charges": [0, -1], "transition_levels": [{"charges": "0/-1", "above_valence_band_eV": 0.04, "below_conduction_band_eV": 1.4, "kind": "shallow acceptor"}], "formation_energy_with_fermi_level_at_valence_band_top_eV": {"+1": 1.21, "0": 0.82, "-1": 0.86}, "formation_energy_with_fermi_level_in_mid_gap_eV": 0.14, "growth_for_these_energies": {"favours_the_defect": "most", "chemical_potentials_from_elements_at_0_K_eV": {"Li": -2.13, "Hg": -0.51}, "in_equilibrium_with": ["the phases into which the crystal would decompose, in its place", "elemental Se", "solid HgSe from the Materials Project", "solid Li₂Se from the Materials Project"]}}, "ground_state": {"method": "r²SCAN+rVV10", "program": "our DFT code", "energy_above_hull_meV_per_atom": 15, "magnetic_order": "none"}, "notes_on_the_results": {"notes": ["Aligned by the mean electrostatic potential, HSE06's valence-band top lies 0.29 eV below r²SCAN+rVV10's, and its conduction-band bottom 0.28 eV above r²SCAN+rVV10's, whose gap is 0.87 eV with the supercell's settings. These values leave out spin–orbit coupling, which narrows the ground state's gap by 0.11 eV. Unless it is said below, a deep level stays put while those edges move, so its depth changes by that edge's shift.", "The level (0/−1) is shallow: no deeper state of its hole was found by a search that began in PBEsol, and a hydrogen-like model with a calculated band mass of 0.45 free-electron masses binds it by roughly 0.037 eV. No positive state was found to be stable in the gap (though the crossing (+1/−1) lies only 0.17 eV inside the valence band).", "At a charge of −1, it has 4 Se at 2.52 Å, where Hg had 4 Se at 2.65 Å.", "At a charge of +1 it or the atoms near it can rearrange, but the best such structure that was found misses being stable by 0.39 eV where it comes nearest: it has 4 Se at 2.40 to 2.56 Å, where Hg had 4 Se at 2.65 Å, and lies 0.5 Å off the site, and one Se atom has moved 1.0 Å off its site, and two Se have formed a bond of 2.45 Å.", "These energies put the crystal 15 meV per atom above its competing phases of other formulas, which is within the functional's error, so it is taken as level with them, which narrows the chemical potentials' range or fixes them.", "With the Fermi level less than 0.58 eV below the conduction-band bottom its energy is below zero, so it would form until it had pushed the Fermi level back."]}, "run_times": {"this_property": ["Our DFT code, r²SCAN single point, 2 runs (12 atoms): 14 s (36 k-points) and 34 s (135 k-points) on 4 vCPUs (AMD EPYC).", "Our DFT code, r²SCAN single point with band energies (12 atoms, 100 k-points, bands at 150 k-points): 22 s on 16 vCPUs (AMD EPYC).", "Our DFT code, r²SCAN single point with band energies, 2 runs (12 atoms): 22 s (4×4×4 k-mesh, bands at 4 k-points) and 26 s (100 k-points, bands at 5 k-points) on 4 vCPUs (AMD EPYC).", "Our DFT code, HSE06 single point (12 atoms, 4×4×4 k-mesh): 2.6 min on 16 vCPUs (AMD EPYC).", "Our DFT code, r²SCAN DFPT Γ-point phonons, permittivity and Born charges with their ground state (12 atoms, 100 k-points, further k-points of its own for the field's response): 3.1 min on 16 vCPUs (AMD EPYC).", "pydefect, finite-size charge corrections, 9 runs: 2 to 3 s each on 4 vCPUs, summing to 19 s.", "Its runs, timed or not, include those on the perfect crystal, and any on an element, but not those behind its hull of competing phases."]}}